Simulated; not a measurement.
{"formula": "CrN", "space_group": "Fm-3m", "property": "surface energy and band edges", "of": {"face": "(2 1 0)", "termination": "CrN, with CrN at 1.02 Å beneath it as cut"}, "method": {"name": "r²SCAN on a slab, with HSE06 for the band edges that are marked so", "program": "dft", "known_error": "Magnets with a gap are untested, and on ten faces of other crystals ionisation energies were on average 0.8 eV too low in r²SCAN and 0.4 eV off in HSE06, and up to 1.7 and 1.1 too low."}, "notes": ["The slab was started in the crystal's magnetic order, and no other was tried at the face.", "The band edges are the crystal's own, and leave out the face's states in the gap.", "The moments are sizes, for each element's outermost atoms, however deep those lie. Each is within a sphere whose radius is about 0.4 of its atom's shortest bond, so a change in that bond at the face changes the value by that alone.", "The cut breaks 52.2 Cr–Cr (2.85 to 3.01 Å) and 31.3 Cr–N (2.06 to 2.08 Å) bonds per nm², for the two new faces together.", "The slab's atoms weren't shaken in DFT, so any distortion that orders the orbitals at the face may have been missed. In our tests with a U on six faces whose ions have a choice of orbitals, shaking lowered two surface energies, by 12 and 23%.", "The slab is bare and stoichiometric. A learned potential (PET-OMat) chose its cut and starting positions, from which r²SCAN relaxed it, with its middle held. A reconstruction may have been missed.", "The remaining notes are on the crystal's structure and ground state.", "r²SCAN can choose the wrong magnetic order, or give one to a crystal that really has none."], "caution": "Some of these results are doubtful; see the notes after them.", "structure": {"cell": {"a": 4.142}, "sites": [["Cr", "4a", 0, 0, 0], ["N", "4b", 0.5, 0.5, 0.5]], "relaxed_in": "r²SCAN", "starting_structure": "a measured one from the Crystallography Open Database", "slab": {"atoms": 72, "thickness_A": 16.7, "surface_cell": {"a": 5.1, "b": 7.69, "gamma": 102.1}}}, "values": {"surface_energy_J_per_m2": 2.47, "ionisation_energy_eV": 4.2, "electron_affinity_eV": 3.91, "ionisation_energy_hse06_eV": 4.74, "electron_affinity_hse06_eV": 3.28, "gap_at_face_eV": 0.01, "filled_surface_states_above_valence_top_eV": 0.27, "tensile_surface_stress_averaged_over_directions_N_per_m": 2.2, "outer_atoms_move_out_from_slab_middle_A": {"N": -0.06, "Cr": -0.15}, "moment_within_spheres_of_topmost_atoms_μB": {"Cr": 2.29}, "their_moment_within_spheres_in_the_crystal_μB": {"Cr": 2.33}}, "ground_state": {"method": "r²SCAN", "program": "dft", "energy_above_hull_meV_per_atom": 0, "magnetic_order": "antiferromagnetic"}, "notes_on_the_results": {"notes": ["Relaxed in the learned potential, the crystal itself gains a little by distorting, which may have lowered this surface energy by up to 0.17 J/m².", "The remaining notes are on the crystal's structure and ground state.", "In its magnetic order, a distortion strains the crystal by up to 1.7% and shifts atoms by up to 0.08 Å, which is averaged out in the structure that is given.", "Calculated moments can open a gap as narrow as this crystal's in one that is really a metal, as r²SCAN's do in TaSe₂, though a real gap may also be wider."]}, "run_times": {"this_property": ["The learned potential PET-OMat, first guess at the structure, which DFT may not use (8 atoms): 10 s on 4 vCPUs (AMD EPYC).", "The learned potential PET-OMat, screening and relaxations of candidate slabs, 4 runs (at most 96 atoms): from 36 s (1 face) to 1.9 min (7 faces) on 16 vCPUs, summing to 3.8 min.", "r²SCAN relaxation in a fixed cell, 8 runs (spin-polarised, cell with vacuum): from 3.3 min (48 atoms, 15 k-points, 6 steps) to 21 min (104 atoms, 12 k-points, 4 steps) on 16 vCPUs, summing to 84 min.", "r²SCAN single point, 13 runs (spin-polarised): from 30 s (8 atoms, 540 k-points) to 10 min (104 atoms, 20 k-points, cell with vacuum) on 16 vCPUs, summing to 36 min.", "r²SCAN single point, 2 runs (8 atoms, spin-polarised): 27 s (456 k-points) and 46 s (420 k-points) on 4 vCPUs (AMD EPYC).", "r²SCAN single point with band energies, 4 runs (spin-polarised, cell with vacuum): from 5.6 min (72 atoms, 24 k-points, bands at 29 k-points) to 49 min (104 atoms, 20 k-points, bands at 20 k-points) on 16 vCPUs (AMD EPYC), summing to 68 min.", "r²SCAN single point with band energies, 2 runs (8 atoms, bands at 1 k-point, spin-polarised): 15 s (108 k-points) and 19 s (256 k-points) on 4 vCPUs (AMD EPYC).", "HSE06 single point with band energies (8 atoms, 108 k-points, bands at 8 k-points, spin-polarised): 84 s on 16 vCPUs (Intel Xeon).", "HSE06 single point, 3 runs (12 k-points, spin-polarised, cell with vacuum): from 26 min (40 atoms) to 61 min (48 atoms) on 16 vCPUs (AMD EPYC), summing to 1.9 h.", "HSE06 single point, unfinished (72 atoms, 6 k-points, spin-polarised, cell with vacuum): 6.3 h on 16 vCPUs (Intel Xeon).", "Together these used 183 vCPU-hours.", "These runs were for 4 cuts of its faces together."]}}